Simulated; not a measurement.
{"material": "amorphous SiO₂/largely crystalline HfO₂ with an oxide layer of 75% Tl and 25% Sc", "family": "dipole layers between amorphous silica and largely crystalline hafnia", "design": {"dopant": "Sc", "codopant": "Tl", "share": 75}, "added_cations_1e14_per_cm2": {"Sc": 1.81, "Tl": 5.44}, "method": "Learned potentials made this structure. NEP89 quenched the two films, and PET-MAD relaxed them, and then, with every mass set to 25 u, melted the middle of the stack at 5000 K, held it at 3200 K for 4.5 ps, cooled it to 1400 K in 9 ps and then to 100 K, and relaxed it. r²SCAN in our DFT code at 500 eV (PAW, Γ point, dipole correction) then relaxed it for up to 12 steps, towards 0.12 eV/Å. Atoms tagged 0 stayed where the potentials put them, and those tagged 2 moved as one body. The undoped stacks' and crystalline oxides' values were calculated beforehand in our DFT code, with the same PAW files. A threshold shift is the vacuum step of a blank, which is the same stack with a layer of HfO₂, less this stack's.", "check_against_measurements": {"summary": "This method missed its check against measured shifts twice. At first, against the stack with no layer, only three of La, Al, Y, Mg and Sc had the right sign, where four were asked. The blank was brought in after that, and Ti, Ta, Sr and three lanthanides were tried, the last with Y standing in for them in the melt. Differences between layers were then 0.32 V off (root mean square), where 0.25 was allowed and predicting no change gives 0.44. Against the blank, ten of the 11 shifts were too negative, and two of the three measured as positive weren't reproduced. The most negative shift was about twice the largest reported for it, and for the four new elements with negative measured shifts, differences were no better than predicting none. So the check supports a large change's direction, and not its size. Most measured doses are unknown, and two values are inferred from abstracts. The other elements, and the gap, thickness and energy, are unchecked.", "properties": {"threshold shift": {"bar": "missed, with differences between layers 0.32 V off, where 0.25 was allowed and predicting no change gives 0.44, and two of three measured positive shifts not reproduced", "least_change_taken_as_resolved": "0.75 V"}}}, "limits": "There is no silicon channel, gate metal or fixed charge, and the layer was put at the interface by hand. The potentials have no explicit long-range electrostatics. PET-MAD's energies favour large dipoles more than r²SCAN's do, so it probably exaggerates differences between layers. The slab's free faces can set its gap. The melt's height is fixed by an assumed volume for each oxide, which the added thickness mostly repeats.", "zero_of_the_shifts": "The blank only adds HfO₂ to HfO₂, which should shift nothing, yet its vacuum step lies 0.26 ± 0.05 V from that of the stack with no layer, for an unknown cause. So the zero of these shifts is unsure by about that much, and those from the blank were mostly more negative than the measured ones.", "cells": 125, "threshold_shift_V": {"mean": -1.043, "standard_error": 0.072}, "added_thickness_angstrom": {"mean": 2.552, "standard_error": 0.029}, "slab_gap_r2SCAN_plus_HSE06_opening_eV": {"mean": 3.817, "standard_error": 0.051}, "energy_per_cation_from_crystalline_oxide_eV": {"mean": -0.463, "standard_error": 0.034}, "single_cells_shifts_V": [-0.13, -0.65, -1.48, -2.18, -2.01, 0.06, -0.36, -2.31, -0.74, -1.2, -0.74, -1.91, -0.89, -3.29, -0.81, -1.16, -1.36, -2.69, 0.27, -1.03, -1.55, -0.99, -2.43, -1.14, -1.84, -1.69, -1.3, -1.4, -0.61, -0.41, -1.13, -0.23, -0.88, -0.78, -0.19, -0.63, -1.25, 0.16, -0.23, -3.53, -0.17, -0.17, 0.13, -2.47, -0.02, -0.97, -0.98, -1.02, 0.14, -2.57, -0.8, 0.37, -2.27, 0.08, -1.05, -2.45, -1.23, -0.51, -1.58, 0.56, -1.31, -1.5, -0.1, -1.76, -2.04, 0.24, -1.7, -1.2, -1.11, -0.0, -0.63, -1.26, -0.24, -0.73, -1.27, -1.71, -1.04, -2.53, -1.24, -1.35, -0.71, -2.88, -1.36, -1.45, -2.67, -0.92, -0.73, -1.5, -0.4, -1.19, -2.31, -1.1, -1.22, -0.38, -0.44, -1.21, -0.46, -1.37, -2.19, -1.19, -0.31, -0.39, -0.11, -0.67, -1.62, -0.9, -1.26, -0.71, -1.05, -1.34, -0.07, -1.17, -0.35, -0.3, -1.19, -0.65, 0.4, -0.91, -0.93, -0.9, -0.7, -0.72, -0.92, -1.17, -0.63], "report": "Means over 125 cells, each ± its standard error. Learned potentials melted, quenched and relaxed them, and r²SCAN relaxed their middles further.\nLeft out: 3 because an atom of the melt reached an outer face.\nThreshold shift from the blank: −1.04 ± 0.07 V. Single cells scatter by 0.80 V, with quartiles of −1.37, −1.02 and −0.46 V.\nThat is a dipole of −0.38 ± 0.03 D for each added cation, counted positive where the hafnia's side is positive.\nFrom the stack with no layer, the shift would be −0.78 ± 0.08 V. The check against measurements didn't settle which zero is better.\nFormal ionic charges on the same atoms, with no electronic screening, would give −3.87 ± 0.38 V from the blank.\nIn 4 of the cells, HSE06 at fixed atoms moves the shift by −0.08 ± 0.04 V. That isn't included.\nMeasured with Sc alone, in other stacks: −0.05 V for a whole film of its oxide, with fixed charge taken out (Adachi et al., ECS Transactions 11(4), 157, 2007).\nNo measured shift was compared for Tl.\nSc: effective coordination number 4.7, with Sc–O bonds of 2.05 Å. Of its oxygens, 33% also bind Si and 70% Hf. Its depths have a standard deviation of 2.0 Å.\nTl: effective coordination number 3.5, with Tl–O bonds of 2.63 Å. Of its oxygens, 51% also bind Si and 57% Hf. Its depths have a standard deviation of 2.0 Å.\nAgainst the stack with no layer, Si–O–Si bridges change by +0.5 ± 0.2 a cell, and oxygens on just one Si by −0.9 ± 0.3. Against the blank, whose HfO₂ itself opens about two bridges, they change by +2.5 ± 0.2 and −4.9 ± 0.3.\nThickness added to the stack with no layer: +2.55 ± 0.03 Å. The melt was held 2.46 Å taller, by an assumed 33.9 Å³ for each added cation with its oxygen, so this thickness mostly repeats an input.\nGap of the whole slab: 3.82 ± 0.05 eV, against 5.09 in the blank. It is r²SCAN's mean of 3.16 eV, plus the 0.66 eV that HSE06 adds in 4 of the cells.\nIn r²SCAN the highest filled state lies 67% on O, 28% on Tl, with 14% in the two unmelted outer layers. In r²SCAN the lowest empty state lies 52% on Tl, 35% on O, 7% on Hf, with 10% in the two unmelted outer layers. A state's shares are as our DFT code divides it among the atoms, and another division would give other shares.\nEnergy to take in a cation from Sc₂O₃ (space group 206, relaxed in r²SCAN in VASP) and Tl₂O (space group 166, at its PBEsol structure): −0.46 ± 0.03 eV. It includes what the fast quench leaves in the glass.\nr²SCAN's root mean square force on the melted atoms was 0.23 eV/Å before it relaxed them. The largest force left in a cell has a median of 0.10 eV/Å, and is at most 1.75.", "run_times": ["melt and quench of 2 cells with the learned potential PET-MAD, 64 runs (158 atoms): 2,250 to 5,019 s each on 4 vCPUs (AMD EPYC, Intel Xeon).", "r²SCAN relaxation in our DFT code, 125 runs (158 atoms): 89 to 966 s each on 16 vCPUs (AMD EPYC, Intel Xeon).", "HSE06 single point in our DFT code, 4 runs (158 atoms): 521 to 695 s each on 16 vCPUs (AMD EPYC, Intel Xeon)."]}